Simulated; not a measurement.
{"formula": "Rb3NpF7", "space_group": "Cm", "property": "magnetic ground state among collinear orders", "method": {"name": "r²SCAN", "program": "dft", "known_error": "On compounds of Ce, Yb and the actinides in our tests, it told rightly whether a magnet has a net moment or is an antiferromagnet in 29 of 41, and gave moments to 30 of 43 that have no magnetic order."}, "notes": ["The moments are spins alone, and a site's is that within a sphere whose radius is about 0.4 of its atom's shortest bond.", "The values with spin–orbit coupling rest on a further run, with no atom moved and the spins started along c. All the others leave it out. A small change in an actinide's spin doesn't show that the coupling matters little.", "A partly filled 5f shell has several states in r²SCAN, and a calculation can end in one that is up to 0.1 eV per atom above the lowest, with another gap and another ranking of the magnetic orders.", "The moments on neptunium are the spins alone, without the orbital moment, which opposes the spin and is usually as large or larger. The real moments on neptunium, and their order, may be quite different, or they may vanish.", "r²SCAN puts the filled 5f levels of neptunium too high and the empty ones too low, so the real gap may be much wider than r²SCAN's, as it was by 1.5 to 2 eV in our tests of three dioxides.", "With spin–orbit coupling a gap in r²SCAN is usually too narrow, so it needn't be nearer the real one than the gap without."], "caution": "Some of these results are doubtful; see the notes after them.", "structure": {"cell": {"a": 9.061, "b": 8.584, "c": 7.347, "beta": 124.54}, "sites": [["Rb", "2a", 0, 0, 0], ["Rb", "4b", 0.0026, 0.2639, 0.5179], ["Np", "2a", 0.459, 0, 0.9854], ["F", "2a", 0.1505, 0, 0.7643], ["F", "2a", 0.3637, 0, 0.2075], ["F", "2a", 0.6374, 0, 0.8686], ["F", "4b", 0.1318, 0.3196, 0.2297], ["F", "4b", 0.3687, 0.2138, 0.7758]], "relaxed_in": "r²SCAN", "starting_structure": "a calculated one from the Alexandria database"}, "values": {"magnetic_order": "antiferromagnetic", "kind_of_order_is_decided_in_this_method": false, "net_moment_μB_per_formula_unit": 0.0, "site_moments_μB": {"Np": [2.6, -2.6]}, "with_spin_orbit": {"sizes_of_spin_moments_μB": {"Np": 2.47}}, "without_it_on_the_same_k_points": {"sizes_of_spin_moments_μB": {"Np": 2.6}}, "list_of_orders": [{"order": "the ground state's order (spins opposed in half of the Np–Np pairs at 6.25 Å and all at 7.29 Å)", "energy_meV_per_magnetic_atom": -0.3}, {"order": "spins opposed in half of the Np–Np pairs at 6.25 Å and none at 7.29 Å", "energy_meV_per_magnetic_atom": -0.2}, {"order": "spins opposed in all of the Np–Np pairs at 6.25 Å and none at 7.29 Å", "energy_meV_per_magnetic_atom": 0.0}, {"order": "parallel spins", "energy_meV_per_magnetic_atom": 0}]}, "ground_state": {"method": "r²SCAN", "program": "dft", "energy_above_hull_meV_per_atom": 0}, "notes_on_the_results": {"notes": ["By their coarse meshes of k-points, the list's energies can be several meV off.", "The magnetic order is undecided, since the orders that were compared may have ended in different structures or states. The values are for the one that ends lowest. Spins are opposed in half of the Np–Np pairs at 6.24 Å and in all at 7.35 Å. The spins form alternating (1 1 −1) layers, 5.4 Å apart. With its spins parallel, the net moment is 3.00 μB per formula unit, which counts the spin outside the spheres too.", "This is the lowest state found from seven collinear starts. The list's distances and energies, per Np, are from rougher runs with fewer k-points, on the structure relaxed from parallel spins. With the two compared states relaxed and with the full k-points, this state lies 120 meV per Np below parallel spins. The list leaves out further states, from 0.0 up.", "This order ends lower than in the list, after a relaxation that strains the crystal by up to 1.4% and shifts atoms by up to 0.12 Å.", "The spins lie far apart for so large a coupling. So the final difference probably comes from a distortion or a state that only one of the orders reached."]}}